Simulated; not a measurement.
{"formula": "GaP", "space_group": "F-43m", "property": "a dopant's or impurity's charge states, levels and formation energy", "of": {"defect": "Nb on Ga's site"}, "series": ["Guests on Ga's site in GaP (F-43m)", "Nb on Ga's site in different crystals"], "results": {"r²SCAN": {"method": {"name": "r²SCAN supercell at one k-point, searched from several starting structures in PBEsol, corrected for its size, and set against HSE06's band edges, with the energies of the states that are stable or nearly so from a larger supercell of 128 atoms", "program": "VASP 6.6.1 for the supercells and the alignment of the band edges, and our DFT code for the host's permittivities, gap in HSE06 and competing phases, with our own scripts for the search, the relaxations and the size correction", "known_error": "As it's run here, against 33 measured levels of 4d and 5d metals on a site (21 in Si or Ge), this method was 0.18 eV off on average, or 14% of the gap (35% at worst), and mostly too high, where guessing mid-gap is 26% off. Any that it didn't find in the gap (5) count as at its edge. That passed our mark. The tests of the method as it's run here weren't blind: the calculation, and our rules for which values count, were refined after results on those cases had been seen, though nothing was fitted to them. Formation energies were checked only for 8 interstitial 3d metals in Si, and were 0.43 eV (16%) from measured ones on average, and mostly too low.", "formation_energies": "They are VASP's, all lowered by 0.01 eV, which is our DFT code's difference from it on single points at a charge of 0, each with its own elements. That is because VASP's PAW files here are lighter."}, "values": {"host_band_gap_in_HSE06_eV": 2.26, "stable_charges": [2, 1, 0, -1], "transition_levels": [{"charges": "+2/+1", "above_valence_band_eV": 0.1, "below_conduction_band_eV": 2.16}, {"charges": "+1/0", "above_valence_band_eV": 0.55, "below_conduction_band_eV": 1.71}, {"charges": "0/-1", "above_valence_band_eV": 2.13, "below_conduction_band_eV": 0.13}], "formation_energy_with_fermi_level_at_valence_band_top_eV": {"+2": 1.99, "+1": 2.08, "0": 2.63, "-1": 4.76, "-2": 7.09, "-3": 10.06}, "formation_energy_with_fermi_level_in_mid_gap_eV": 2.63, "growth_for_these_energies": {"favours_the_defect": "most", "chemical_potentials_from_elements_at_0_K_eV": {"Nb": -1.22, "Ga": -0.06}, "in_equilibrium_with": ["solid NbP from the Materials Project"]}, "unpaired_electrons": {"+2": 0, "+1": 1, "0": 2, "-1": null}, "capture_of_a_carrier": {"charge_before": 1, "captures": "electron", "zero_phonon_line_eV": 1.71, "relaxation_energy_eV": 0.15, "mean_phonon_energy_meV": 31, "huang_rhys_factor": 5.0, "classical_barrier_to_nonradiative_capture_eV": 3.92, "emission_peak_if_radiative_eV": 1.55, "emission_width_at_300_K_eV": 0.22}}, "bader_charges": {"method": "Bader's partition of r²SCAN's density in our DFT code, on VASP's structures and spins, in units of e. They are usually much smaller than formal charges.", "by_the_cell's_charge": {"+2": {"guest": 1.6, "atom_that_it_replaces": 0.92, "nearest_neighbours": [{"element": "P", "count": 4, "mean_charge": -0.96, "in_the_perfect_crystal": -0.92}]}, "+1": {"guest": 1.49, "atom_that_it_replaces": 0.92, "nearest_neighbours": [{"element": "P", "count": 4, "mean_charge": -0.99, "in_the_perfect_crystal": -0.92}]}, "0": {"guest": 1.33, "atom_that_it_replaces": 0.92, "nearest_neighbours": [{"element": "P", "count": 4, "mean_charge": -1.01, "in_the_perfect_crystal": -0.92}]}, "−1": {"guest": 1.21, "atom_that_it_replaces": 0.92, "nearest_neighbours": [{"element": "P", "count": 4, "mean_charge": -1.04, "in_the_perfect_crystal": -0.92}]}}}, "second_code": {"method": "Our DFT code repeated the stable states in r²SCAN as single points on VASP's structures and spins, with its own PAW files and its own energies of the elements. It then searched each for a lower electronic state, with the spin free and the atoms held. The structures, the band edges, any change in a larger supercell and any hydrogen-like estimate are taken from the first calculation, so those aren't checked.", "levels_above_valence_band": {"(+2/+1)": {"VASP_eV": 0.1, "dft_eV": 0.11, "difference_as_percent_of_the_gap": 0.4}, "(+1/0)": {"VASP_eV": 0.55, "dft_eV": 0.55, "difference_as_percent_of_the_gap": 0.0}, "(0/−1)": {"VASP_eV": 2.13, "dft_eV": 2.12, "difference_as_percent_of_the_gap": -0.2}}, "formation_energy_from_the_elements_in_mid_gap": {"VASP_eV": 1.48, "dft_eV": 1.47, "difference_as_percent": -0.3}, "search_by_charge": {"+2": "It found no state more than 0.05 eV lower.", "+1": "It found no state more than 0.05 eV lower.", "0": "It found no state more than 0.05 eV lower.", "−1": "It found no state more than 0.05 eV lower."}}, "g0w0": {"method": "Our DFT code ran G₀W₀ from r²SCAN, without spin–orbit coupling, on the host's own cell, with a k-mesh of 4×4×4, and on the defect's closed shells, with the supercell's 54 sites and one k-point. A closed shell's quasiparticle gives the level with the atoms held, and our own code corrects that for the cell's size, taking its charge as a point. VASP's energy of the relaxation that follows is added where an electron leaves, and subtracted where one arrives. A level that takes several electrons at once is the mean of its steps. These levels weren't converged in the cell's size or checked against measurements, and a d or f level can depend strongly on the functional from which G₀W₀ starts.", "host's_gap_eV": 2.4, "levels": {"(+2/+1)": {"r²SCAN's_level_as_percent_of_HSE06's_gap": 4, "G₀W₀'s_level_above_its_valence_band_eV": 0.25, "as_percent_of_its_gap": 10, "steps": [{"from_charge": 2, "to_charge": 1, "G₀W₀'s_level_with_the_atoms_held_eV": 0.36, "r²SCAN's_relaxation_energy_eV": 0.13, "change_in_a_larger_supercell_eV": 0.01}]}}}}, "HSE06": {"method": {"name": "HSE06 supercell at one k-point, with the atoms relaxed from where r²SCAN left them after a search in PBEsol, and also from where the other hybrid did, and corrected for its size, with r²SCAN's changes of energy in a larger supercell of 128 atoms", "program": "Our DFT code, after the semilocal runs in VASP 6.6.1, with our own scripts for the search, the relaxations and the size correction", "known_error": "As it's run here, against 33 measured levels of 4d and 5d metals on a site (21 in Si or Ge), this method was 0.12 eV off on average, or 10% of the gap (32% at worst), and mostly too high, where guessing mid-gap is 26% off. Any that it didn't find in the gap (6) count as at its edge. That passed our mark. The tests of the method as it's run here weren't blind: the calculation, and our rules for which values count, were refined after results on those cases had been seen, though nothing was fitted to them."}, "values": {"host_band_gap_eV": 2.26, "stable_charges": [1, 0, -1], "transition_levels": [{"charges": "+1/0", "above_valence_band_eV": 0.52, "below_conduction_band_eV": 1.74}, {"charges": "0/-1", "above_valence_band_eV": 2.1, "below_conduction_band_eV": 0.16}], "capture_of_a_carrier": {"charge_before": 1, "captures": "electron", "zero_phonon_line_eV": 1.74, "relaxation_energy_eV": 0.15, "mean_phonon_energy_meV": 33, "huang_rhys_factor": 4.4, "classical_barrier_to_nonradiative_capture_eV": 4.28, "emission_peak_if_radiative_eV": 1.59, "emission_width_at_300_K_eV": 0.22}}}, "DD-RSH-CAM": {"method": {"name": "DD-RSH-CAM supercell at one k-point, with the atoms relaxed from where r²SCAN left them after a search in PBEsol, and corrected for its size, with r²SCAN's changes of energy in a larger supercell of 128 atoms", "program": "Our DFT code, after the semilocal runs in VASP 6.6.1, with our own scripts for the search, the relaxations and the size correction", "known_error": "As it's run here, against 31 measured levels of 4d and 5d metals on a site (21 in Si or Ge), this method was 0.17 eV off on average, or 13% of the gap (32% at worst), and mostly too high, where guessing mid-gap is 25% off. Any that it didn't find in the gap (6) count as at its edge. That passed our mark. It gave no value for 2 more. The tests of the method as it's run here weren't blind: the calculation, and our rules for which values count, were refined after results on those cases had been seen, though nothing was fitted to them."}, "values": {"host_band_gap_eV": 2.31, "stable_charges": [2, 1, 0, -1], "transition_levels": [{"charges": "+2/+1", "above_valence_band_eV": 0.07, "below_conduction_band_eV": 2.24}, {"charges": "+1/0", "above_valence_band_eV": 0.57, "below_conduction_band_eV": 1.74}, {"charges": "0/-1", "above_valence_band_eV": 2.17, "below_conduction_band_eV": 0.15}], "capture_of_a_carrier": {"charge_before": 1, "captures": "electron", "zero_phonon_line_eV": 1.74, "relaxation_energy_eV": 0.15, "mean_phonon_energy_meV": 34, "huang_rhys_factor": 4.5, "classical_barrier_to_nonradiative_capture_eV": 4.17, "emission_peak_if_radiative_eV": 1.59, "emission_width_at_300_K_eV": 0.22}}}}, "agreement": "The functionals r²SCAN, HSE06 and DD-RSH-CAM agree that this defect can turn positive (a donor level) or negative (an acceptor level), but not on its charges: in r²SCAN and DD-RSH-CAM it is stable at a charge of +2, +1, 0 and −1; in HSE06 at +1, 0 and −1. A level counts here however deep it is, and needn't dope the crystal. Of the levels that can be compared, (+1/0) differs most: r²SCAN, HSE06 and DD-RSH-CAM put it 24%, 23% and 25% of the way up their gaps, and differ by 2% of the gap. These results aren't independent: the hybrids start from r²SCAN's structures and spins, or from each other's, and try no other charge, and r²SCAN takes HSE06's band edges.", "formation_energy_from_the_elements_in_mid_gap": {"about": "The guest comes from its element at 0 K, and any atom that it replaces returns to its own, so no compound limits their chemical potentials. The Fermi level is in the middle of HSE06's gap, and each method has its own lowest charge there. The elements have r²SCAN's structures and magnetic orders in each method, but for weak moments and moves worth under 0.05 eV, and any change that r²SCAN found in a larger supercell is added in each. Unless it's noted otherwise, the r²SCAN and rev-vdW-DF2 values are VASP's, shifted by our DFT code's difference from it on single points in r²SCAN. The HSE06 value comes from the same code and supercells as its levels, with no dispersion forces. The rev-vdW-DF2 value comes from single points in VASP on r²SCAN's structures and spins, at each charge within 0.5 eV of the lowest in r²SCAN. HSE06's and rev-vdW-DF2's formation energies haven't been checked against measurements. HSE06's value rests on elemental Nb, and a hybrid is poorly suited to a metal with partly filled d bands.", "r²SCAN": {"program": "VASP, shifted towards our DFT code", "charge": 0, "energy_eV": 1.47}, "HSE06": {"program": "our DFT code", "charge": 0, "energy_eV": 1.52, "by_charge_with_fermi_level_at_valence_band_top_eV": {"+1": 1.0, "0": 1.52, "−1": 3.62}}, "rev-vdW-DF2": {"program": "VASP, shifted towards our DFT code", "charge": 0, "energy_eV": 1.83}, "agreement": {"on_the_sign": "they agree", "spread_eV": 0.36, "spread_as_percent_of_the_mean_size": 22}}, "explaining_quantities": {"about": "These are for the first supercell, and the charges that came out stable, except those whose energy is only an estimate. Each functional relaxes from the last one's structure, and stops once it's predicted to gain under 8 meV more (16 in r²SCAN, after its first step), so distances may be a few hundredths of an Å off its own minimum, or still the last one's. One k-point can split bonds that should be equal, by as much as 6% for a soft centre in a narrow gap, and so a splitting of that size doesn't show a real distortion. A guest's move off its site may be false too. Orbitals are Kohn–Sham ones at the supercell's one k-point, which misses the band edges, and count from that functional's own valence-band top with no correction for the cell's charge, so they aren't transition levels. The nearest atoms needn't all be bonded.", "host_band_edges_on_r²SCAN's_structure_with_the_mean_potentials_aligned": {"r²SCAN": {"valence_band_top_eV": 0.0, "conduction_band_bottom_eV": 1.85}, "HSE06": {"valence_band_top_eV": -0.25, "conduction_band_bottom_eV": 2.01}}, "host_static_permittivity_in_r²SCAN_principal_values": [11.4, 11.4, 11.4], "r²SCAN": {"moments_and_shares": "within VASP's atomic spheres", "nearest_atoms_of_the_replaced_atom_Å": {"P": [2.36, 2.36, 2.36, 2.36]}, "by_charge": {"+2": {"nearest_atoms_Å": {"P": [2.41, 2.41, 2.42, 2.42]}, "guest_off_its_site_Å": 0.11, "largest_move_of_a_host_atom_Å": 0.12, "the_cell's_moment_μB": 0, "highest_filled_orbital": {"eV": -0.3, "percent_on_the_guest": 3}, "lowest_empty_orbital": {"eV": 0.41, "percent_on_the_guest": 70}}, "+1": {"nearest_atoms_Å": {"P": [2.44, 2.44, 2.44, 2.45]}, "guest_off_its_site_Å": 0.1, "largest_move_of_a_host_atom_Å": 0.13, "the_cell's_moment_μB": 1, "moment_on_the_guest_μB": 0.68, "highest_filled_orbital": {"eV": 0.13, "percent_on_the_guest": 67}, "lowest_empty_orbital": {"eV": 0.59, "percent_on_the_guest": 71}}, "0": {"nearest_atoms_Å": {"P": [2.44, 2.44, 2.46, 2.46]}, "guest_off_its_site_Å": 0.06, "largest_move_of_a_host_atom_Å": 0.11, "the_cell's_moment_μB": 2, "moment_on_the_guest_μB": 1.24, "highest_filled_orbital": {"eV": 0.46, "percent_on_the_guest": 70}, "lowest_empty_orbital": {"eV": 1.81, "percent_on_the_guest": 48}}, "-1": {"is_settled": false, "nearest_atoms_Å": {"P": [2.44, 2.44, 2.45, 2.45]}, "guest_off_its_site_Å": 0.1, "largest_move_of_a_host_atom_Å": 0.19, "the_cell's_moment_μB": 3, "moment_on_the_guest_μB": 1.46, "highest_filled_orbital": {"eV": 1.62, "percent_on_the_guest": 50}, "lowest_empty_orbital": {"eV": 2.04, "percent_on_the_guest": 41}}}}, "HSE06": {"moments_and_shares": "Hirshfeld's and Voronoi's, in our DFT code", "nearest_atoms_of_the_replaced_atom_Å": {"P": [2.36, 2.36, 2.36, 2.36]}, "by_charge": {"+1": {"nearest_atoms_Å": {"P": [2.41, 2.41, 2.42, 2.43]}, "guest_off_its_site_Å": 0.11, "largest_move_of_a_host_atom_Å": 0.12, "the_cell's_moment_μB": 1, "moment_on_the_guest_μB": 0.77, "highest_filled_orbital": {"eV": -0.07, "percent_on_the_guest": 48}, "lowest_empty_orbital": {"eV": 1.15, "percent_on_the_guest": 53}}, "0": {"nearest_atoms_Å": {"P": [2.42, 2.42, 2.44, 2.45]}, "guest_off_its_site_Å": 0.07, "largest_move_of_a_host_atom_Å": 0.1, "the_cell's_moment_μB": 2, "moment_on_the_guest_μB": 1.44, "highest_filled_orbital": {"eV": 0.31, "percent_on_the_guest": 53}, "lowest_empty_orbital": {"eV": 2.25, "percent_on_the_guest": 30}}, "-1": {"nearest_atoms_Å": {"P": [2.42, 2.42, 2.43, 2.43]}, "guest_off_its_site_Å": 0.11, "largest_move_of_a_host_atom_Å": 0.17, "the_cell's_moment_μB": 3, "moment_on_the_guest_μB": 1.77, "highest_filled_orbital": {"eV": 1.57, "percent_on_the_guest": 35}, "lowest_empty_orbital": {"eV": 2.48, "percent_on_the_guest": 20}}}}, "DD-RSH-CAM": {"moments_and_shares": "Hirshfeld's and Voronoi's, in our DFT code", "nearest_atoms_of_the_replaced_atom_Å": {"P": [2.36, 2.36, 2.36, 2.36]}, "by_charge": {"+2": {"nearest_atoms_Å": {"P": [2.39, 2.39, 2.39, 2.39]}, "guest_off_its_site_Å": 0.13, "largest_move_of_a_host_atom_Å": 0.1, "the_cell's_moment_μB": 0, "highest_filled_orbital": {"eV": -0.36, "percent_on_the_guest": 2}, "lowest_empty_orbital": {"eV": 1.07, "percent_on_the_guest": 50}}, "+1": {"nearest_atoms_Å": {"P": [2.41, 2.41, 2.42, 2.42]}, "guest_off_its_site_Å": 0.12, "largest_move_of_a_host_atom_Å": 0.11, "the_cell's_moment_μB": 1, "moment_on_the_guest_μB": 0.78, "highest_filled_orbital": {"eV": -0.09, "percent_on_the_guest": 46}, "lowest_empty_orbital": {"eV": 1.29, "percent_on_the_guest": 52}}, "0": {"nearest_atoms_Å": {"P": [2.42, 2.42, 2.44, 2.44]}, "guest_off_its_site_Å": 0.07, "largest_move_of_a_host_atom_Å": 0.1, "the_cell's_moment_μB": 2, "moment_on_the_guest_μB": 1.45, "highest_filled_orbital": {"eV": 0.26, "percent_on_the_guest": 52}, "lowest_empty_orbital": {"eV": 2.35, "percent_on_the_guest": 28}}, "-1": {"nearest_atoms_Å": {"P": [2.42, 2.42, 2.43, 2.43]}, "guest_off_its_site_Å": 0.11, "largest_move_of_a_host_atom_Å": 0.18, "the_cell's_moment_μB": 3, "moment_on_the_guest_μB": 1.79, "highest_filled_orbital": {"eV": 1.6, "percent_on_the_guest": 34}, "lowest_empty_orbital": {"eV": 2.59, "percent_on_the_guest": 16}}}}}, "structure": {"host": {"relaxed_in": "r²SCAN", "relaxed_by": "our DFT code", "cell": {"a": 5.452}, "sites": [["Ga", "4a", 0, 0, 0], ["P", "4c", 0.25, 0.25, 0.25]], "starting_structure": "a measured one from the Crystallography Open Database"}, "defect_in_r²SCAN": {"supercell_vectors_Å": [[-8.178, 0.0, 8.178], [0.0, 8.178, 8.178], [-8.178, 8.178, 0.0]], "the_16_nearest_atoms_from_the_guest_by_charge_Å": {"+2": [["P", -1.36, 1.47, -1.34], ["P", 1.34, 1.5, 1.33], ["P", 1.41, -1.31, -1.47], ["P", -1.47, -1.31, 1.41], ["Ga", 2.75, -2.66, 0.02], ["Ga", 0.01, -2.66, 2.76], ["Ga", -0.06, -2.66, -2.8], ["Ga", -2.8, -2.66, -0.07], ["Ga", 2.74, 0.06, 2.74], ["Ga", 2.75, 0.17, -2.8], ["Ga", -2.8, 0.17, 2.75], ["Ga", -2.78, 0.06, -2.78], ["Ga", -0.08, 2.87, 2.74], ["Ga", 2.74, 2.87, -0.08], ["Ga", 0.03, 2.87, -2.78], ["Ga", -2.78, 2.87, 0.04]], "+1": [["P", 1.44, -1.34, -1.44], ["P", -1.46, -1.34, 1.41], ["P", 1.35, 1.53, 1.35], ["P", -1.37, 1.51, -1.36], ["Ga", 0.01, -2.67, 2.75], ["Ga", -0.04, -2.67, -2.77], ["Ga", 2.76, -2.68, 0.01], ["Ga", 2.73, 0.07, 2.73], ["Ga", -2.79, -2.67, -0.04], ["Ga", -2.76, 0.07, -2.75], ["Ga", 2.74, 0.13, -2.77], ["Ga", -2.77, 0.13, 2.75], ["Ga", 2.73, 2.86, -0.05], ["Ga", -0.05, 2.85, 2.74], ["Ga", -2.75, 2.85, 0.02], ["Ga", 0.02, 2.85, -2.76]], "0": [["P", 1.42, -1.37, -1.43], ["P", -1.43, -1.37, 1.42], ["P", 1.4, 1.47, 1.4], ["P", -1.4, 1.46, -1.4], ["Ga", 0.0, -2.69, 2.75], ["Ga", 2.75, -2.69, 0.0], ["Ga", -0.01, -2.69, -2.76], ["Ga", -2.76, -2.69, -0.02], ["Ga", 2.74, 0.06, 2.74], ["Ga", 2.74, 0.07, -2.75], ["Ga", -2.75, 0.07, 2.74], ["Ga", -2.75, 0.06, -2.75], ["Ga", 2.73, 2.8, -0.01], ["Ga", -0.01, 2.8, 2.73], ["Ga", 0.0, 2.8, -2.74], ["Ga", -2.74, 2.8, 0.0]], "-1, not settled": [["P", -1.33, -1.47, 1.42], ["P", 1.42, -1.47, -1.33], ["P", 1.47, 1.29, 1.47], ["P", -1.44, 1.35, -1.45], ["Ga", -2.71, 2.65, 0.02], ["Ga", 0.03, 2.66, -2.71], ["Ga", 0.06, 2.64, 2.77], ["Ga", 2.77, 2.64, 0.05], ["Ga", -2.71, -0.1, -2.72], ["Ga", -2.68, -0.1, 2.76], ["Ga", 2.76, -0.1, -2.69], ["Ga", -2.69, -2.81, 0.05], ["Ga", 0.05, -2.81, -2.69], ["Ga", 2.79, -0.08, 2.78], ["Ga", 2.77, -2.81, 0.03], ["Ga", 0.03, -2.81, 2.77]]}}}, "notes": {"on all the methods": ["Charges from +2 to −4 were calculated, in a supercell of 54 atoms whose images lie 11.6 Å apart. There, at one mean-value k-point, away from Γ, VASP relaxed 53 defect structures with PBEsol, and then, with r²SCAN, the best at each charge that the defect held. A relaxation stops, often at its first step in the second functional, once it is predicted to gain under 4 meV more in the first or 8 meV in the second (16 after its first step), and that gain is counted. One that runs out of steps may have up to 50 meV left. The size correction (after Kumagai and Oba) uses a static permittivity of 11.4. Of the structures in PBEsol, 20 began from random distortions, at charges of +2, +1, 0, −1 and −2. Where PBEsol left other forms near the best there, the lowest few were relaxed in r²SCAN too. Last, five in PBEsol began from the best structure of a nearby charge. That stage found no clearly lower state that is counted.", "Only the nearest neighbours are listed, so longer bonds may be left out.", "Every value leaves out spin–orbit coupling, which in r²SCAN narrows the host's gap by 0.03 eV (1%).", "The host was relaxed with its symmetry kept. On a coarser k-mesh that both codes took, VASP's gap with the supercell's PAW files differs from our DFT code's in HSE06 by +0.000 eV (+0.0%), and in DD-RSH-CAM by +0.011 eV (+0.5%).", "DD-RSH-CAM's share of exact exchange comes from the electronic permittivity in r²SCAN, and wasn't made self-consistent. Fitted to the screening in the random-phase approximation on r²SCAN's bands, its inverse range is 1.25 Å⁻¹.", "The search can still miss a lower structure. In 91 settled defects of a random sample, twelve further random starting structures at each charge that they held lowered the least energy at some Fermi level by over 0.1 eV in 11, in r²SCAN's first supercell. The median of those falls was 0.4 eV (17% of the gap), and the largest 1.9 eV. Counting unstable charges too, 27 of 424 states fell by over 0.1 eV. This record's values include no such further random structures.", "To scale any error here, 0.1 eV is 4.4% of this crystal's gap in HSE06. The tests and other runs of ours that the methods' notes cite mostly used earlier builds of the programs."], "on r²SCAN": ["Aligned by the mean electrostatic potential, HSE06's valence-band top lies 0.25 eV below r²SCAN's, and its conduction-band bottom 0.16 eV above r²SCAN's, whose gap is 1.85 eV with the supercell's settings. Unless it is said below, a deep level stays put while those edges move, so its depth changes by that edge's shift.", "With r²SCAN, VASP also relaxed the states that are stable or nearly so in a larger supercell, of 128 atoms whose images lie 15.4 Å apart, and corrected them likewise. That changed their energies by +0.04 eV at +2, +0.06 eV at +1, +0.02 eV at 0, +0.06 eV at −1 and −0.07 eV at −2. The results include those changes, while the structures and the relaxation that follows a capture are the first cell's. Any other charge takes the change of the nearest one that was repeated. Counting from the valence-band top, the first cell alone gave (+2/+1) at 0.08 eV; (+1/0) at 0.59 eV; (0/−1) at 2.09 eV.", "At a charge of +2, it has 4 P at 2.42 Å, where Ga had 4 P at 2.36 Å. At a charge of +1, with one unpaired electron and 77% of the atoms' spin on one Nb, it has 4 P at 2.44 Å, where Ga had 4 P at 2.36 Å. At a charge of 0, with two unpaired electrons and 78% of the atoms' spin on one Nb, it has 4 P at 2.45 Å, where Ga had 4 P at 2.36 Å. At a charge of −1, with three unpaired electrons and 72% of the atoms' spin on one Nb, it has 4 P at 2.45 Å, where Ga had 4 P at 2.36 Å.", "At a charge of +1 the defect can capture an electron from the conduction-band bottom, which frees 1.71 eV. The atoms then move, by 1.1 amu^½ Å in mass-weighted distance, and give 0.15 eV to phonons, so the emission peaks at 1.55 eV. Of that relaxation, 0.04 eV is the correction for the cell's size, mostly for the ions' polarisation beyond it. The motion and its forces are only those within the cell. By the forces that set off that motion, the phonons' mean energy is 31 meV, and so the Huang–Rhys factor is 5.0. That makes the band 0.16 eV wide at half its height in the cold, and 0.22 eV at 300 K. The two states' parabolas cross 3.9 eV up, which is the classical barrier to capture without light. Any error in HSE06's gap passes into these energies. Stiff modes rule the phonons' mean energy, so the Huang–Rhys factor is a lower bound. This isn't the light of a transition within Nb's own d or f shells, which wasn't calculated. In our tests of an earlier version of this method in GaN, emission peaks were 0.15 to 0.9 eV too low, or 4 to 26% of its gap.", "Where Nb has a partly filled d or f shell, its levels are less sure, since r²SCAN misplaces such a shell. The spin isn't settled, since in the first supercell, with one unpaired electron the charge of −1 lies only about 0.01 eV higher than with three. That near the valence-band top, and at so high a charge, (+2/+1) may not lie in the gap at all, given the error of the correction for the cell's size.", "With the Fermi level at the valence-band top, the formation energy is 12.94 eV at a charge of −4. By these runs that charge is never stable, and in a larger cell the defect may not keep it.", "At a charge of −2 and −3, where it isn't stable, the last carriers may be the band's own, which only so small a cell holds near the defect. The level (+2/+1) lies inside r²SCAN's own valence band, and would leave the gap if it moved with that edge to HSE06's. The level (0/−1) lies inside r²SCAN's own conduction band, and would leave the gap if it moved with that edge to HSE06's.", "The chemical potentials rest on energies at 0 K in r²SCAN, by our DFT code, of the elements, the host and any competing phases, each relaxed within its symmetry and searched for lower magnetic states in small cells. Those phases were picked from lists of known and predicted crystals by earlier calculations and learned potentials' estimates, so one may have been missed. Unmeasured cells that seem to be only the host with a little of the guest weren't counted.", "The formation energy depends only on the difference between the two chemical potentials, and other pairs may give the same."], "on HSE06": ["Our DFT code then relaxed the perfect cell and ten of the defect's structures in HSE06, on the same lattice. The perfect cell's atoms hardly moved. The valence-band top is the perfect cell's highest level, moved by HSE06's step from its k-point to the true top, and the gap of 2.3 eV is HSE06's by our DFT code.", "At each structure's end our DFT code searched for a lower electronic state, with the net spin free. The atoms were held in that search, so it can miss a state that is lower only once they have moved. For the states that count it found none more than 0.03 eV lower.", "At a charge of −2 the defect was also relaxed from the structure and spin that it has in DD-RSH-CAM, which gave no clearly lower state that it holds tightly.", "With r²SCAN, VASP also relaxed the states that are stable or nearly so in a larger supercell, of 128 atoms whose images lie 15.4 Å apart, and corrected them likewise. That changed their energies by +0.04 eV at +2, +0.06 eV at +1, +0.02 eV at 0, +0.06 eV at −1 and −0.07 eV at −2. HSE06 wasn't run in that cell, and its energies at those charges are given the same changes. Any other charge takes the change of the nearest one that was repeated.", "As the Fermi level rises through the gap, the defect's charge goes from +1 to 0, then −1. (+1/0) lies 0.52 eV above the valence-band top and 1.74 eV below the conduction-band bottom. (0/−1) lies 2.10 eV above the valence-band top and 0.16 eV below the conduction-band bottom.", "Counting from the valence-band top, the study from r²SCAN's energies, in the same gap, has (+2/+1) at 0.10 eV; (+1/0) at 0.55 eV; (0/−1) at 2.13 eV.", "At a charge of +1, with one unpaired electron and 76% of the atoms' spin on one Nb, it has 4 P at 2.42 Å, where Ga had 4 P at 2.36 Å. At a charge of 0, with two unpaired electrons and 72% of the atoms' spin on one Nb, it has 4 P at 2.42 to 2.45 Å, where Ga had 4 P at 2.36 Å. At a charge of −1, with three unpaired electrons and 59% of the atoms' spin on one Nb, it has 4 P at 2.42 Å, where Ga had 4 P at 2.36 Å.", "The defect's own relaxation in HSE06 gained 0.02 eV at +2, 0.02 eV at +1, 0.01 eV at 0, 0.01 eV at −1, 0.01 eV at −2, 0.01 eV at −3 and 0.01 eV at −4.", "At a charge of +1 the defect can capture an electron from the conduction-band bottom, which frees 1.74 eV. The atoms then move, by 1.2 amu^½ Å in mass-weighted distance, and give 0.15 eV to phonons, so the emission peaks at 1.59 eV. Of that relaxation, 0.04 eV is the correction for the cell's size, mostly for the ions' polarisation beyond it. The motion and its forces are only those within the cell. By the forces that set off that motion, the phonons' mean energy is 33 meV, and so the Huang–Rhys factor is 4.4. That makes the band 0.17 eV wide at half its height in the cold, and 0.22 eV at 300 K. The two states' parabolas cross 4.3 eV up, which is the classical barrier to capture without light. Any error in HSE06's gap passes into these energies. Stiff modes rule the phonons' mean energy, so the Huang–Rhys factor is a lower bound. This isn't the light of a transition within Nb's own d or f shells, which wasn't calculated. This hybrid's light, as it's calculated here, wasn't checked against measurement.", "Where Nb has a partly filled d or f shell, its levels are less sure, since its starting structures and spins come from semilocal functionals, and a hybrid too can misplace such a shell."], "on DD-RSH-CAM": ["Our DFT code then relaxed the perfect cell and nine of the defect's structures in DD-RSH-CAM, on the same lattice. The perfect cell's atoms hardly moved. The valence-band top is the perfect cell's highest level, moved by DD-RSH-CAM's step from its k-point to the true top, and the gap of 2.3 eV is DD-RSH-CAM's by our DFT code. DD-RSH-CAM's share of exact exchange falls from 100% at short range to 11% at long range, which is the inverse of the crystal's electronic permittivity, and is half way between at 0.4 Å.", "At each structure's end our DFT code searched for a lower electronic state, with the net spin free. The atoms were held in that search, so it can miss a state that is lower only once they have moved. For the states that count it found none more than 0.03 eV lower.", "With r²SCAN, VASP also relaxed the states that are stable or nearly so in a larger supercell, of 128 atoms whose images lie 15.4 Å apart, and corrected them likewise. That changed their energies by +0.04 eV at +2, +0.06 eV at +1, +0.02 eV at 0, +0.06 eV at −1 and −0.07 eV at −2. DD-RSH-CAM wasn't run in that cell, and its energies at those charges are given the same changes. Any other charge takes the change of the nearest one that was repeated.", "As the Fermi level rises through the gap, the defect's charge goes from +2 to +1, then 0, then −1. (+2/+1) lies 0.07 eV above the valence-band top and 2.24 eV below the conduction-band bottom. (+1/0) lies 0.57 eV above the valence-band top and 1.74 eV below the conduction-band bottom. (0/−1) lies 2.17 eV above the valence-band top and 0.15 eV below the conduction-band bottom.", "Counting from the valence-band top, the study from r²SCAN's energies, in HSE06's gap of 2.3 eV, has (+2/+1) at 0.10 eV; (+1/0) at 0.55 eV; (0/−1) at 2.13 eV. That puts (+2/+1) 2.16 eV, (+1/0) 1.71 eV and (0/−1) 0.13 eV below HSE06's conduction-band bottom.", "At a charge of +2, it has 4 P at 2.39 Å, where Ga had 4 P at 2.36 Å. At a charge of +1, with one unpaired electron and 77% of the atoms' spin on one Nb, it has 4 P at 2.41 Å, where Ga had 4 P at 2.36 Å. At a charge of 0, with two unpaired electrons and 72% of the atoms' spin on one Nb, it has 4 P at 2.43 Å, where Ga had 4 P at 2.36 Å. At a charge of −1, with three unpaired electrons and 60% of the atoms' spin on one Nb, it has 4 P at 2.43 Å, where Ga had 4 P at 2.36 Å.", "The defect's own relaxation in DD-RSH-CAM gained 0.03 eV at +2, 0.03 eV at +1, 0.02 eV at 0, 0.01 eV at −1, 0.01 eV at −2, 0.02 eV at −3 and 0.03 eV at −4.", "At a charge of +1 the defect can capture an electron from the conduction-band bottom, which frees 1.74 eV. The atoms then move, by 1.2 amu^½ Å in mass-weighted distance, and give 0.15 eV to phonons, so the emission peaks at 1.59 eV. Of that relaxation, 0.04 eV is the correction for the cell's size, mostly for the ions' polarisation beyond it. The motion and its forces are only those within the cell. By the forces that set off that motion, the phonons' mean energy is 34 meV, and so the Huang–Rhys factor is 4.5. That makes the band 0.17 eV wide at half its height in the cold, and 0.22 eV at 300 K. The two states' parabolas cross 4.2 eV up, which is the classical barrier to capture without light. Any error in DD-RSH-CAM's gap passes into these energies. Stiff modes rule the phonons' mean energy, so the Huang–Rhys factor is a lower bound. This isn't the light of a transition within Nb's own d or f shells, which wasn't calculated. This hybrid's light, as it's calculated here, wasn't checked against measurement.", "Where Nb has a partly filled d or f shell, its levels are less sure, since its starting structures and spins come from semilocal functionals, and a hybrid too can misplace such a shell. That near the valence-band top, and at so high a charge, (+2/+1) may not lie in the gap at all, given the error of the correction for the cell's size."]}, "run_times": ["HSE06 single point, with a search for lower states, in our DFT code, 2 runs (54 atoms): 87 to 425 s each on 8 vCPUs (AMD EPYC, Intel Xeon).", "HSE06 relaxation, with a search for lower states, in our DFT code, 11 runs (54 atoms): 44 to 748 s each on 8 vCPUs (AMD EPYC, Intel Xeon).", "HSE06 band edges of the host in our DFT code (2 atoms): 6 s on 16 vCPUs (AMD EPYC).", "DD-RSH-CAM single point, with a search for lower states, in our DFT code, 2 runs (54 atoms): 125 to 210 s each on 8 vCPUs (AMD EPYC, Intel Xeon).", "DD-RSH-CAM relaxation, with a search for lower states, in our DFT code, 10 runs (54 atoms): 57 to 1,211 s each on 8 vCPUs (AMD EPYC, Intel Xeon).", "DD-RSH-CAM band edges of the host in our DFT code (2 atoms): 6 s on 16 vCPUs (AMD EPYC).", "HSE06 single point of a reference in our DFT code, 2 runs (1 to 4 atoms): 20 to 23 s each on 8 vCPUs (AMD EPYC).", "r²SCAN single point, with a search for lower states, in our DFT code, 5 runs (54 atoms): 28 to 318 s each on 8 vCPUs (AMD EPYC, Intel Xeon).", "r²SCAN single point of a reference in our DFT code, 2 runs (1 to 4 atoms): 4 to 6 s each on 8 vCPUs (AMD EPYC).", "G₀W₀ of the host in our DFT code (2 atoms): 6 s on 16 vCPUs (AMD EPYC).", "G₀W₀ of a doped supercell in our DFT code (54 atoms): 135 s on 16 vCPUs (Intel Xeon)."]}